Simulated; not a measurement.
{"formula": "KCu2P", "space_group": "I4_1/amd", "property": "band gap", "method": {"name": "HSE06, without phonons or spin–orbit coupling, but for the values that name the coupling", "program": "dft", "known_error": "In our tests on 80 compounds of Cu or Ag, HSE06 missed the measured gap by 0.35 eV on average, and was usually too narrow."}, "caution": "The crystal's structure or ground state is in some doubt; see the notes after the results.", "structure": {"origin_choice": 2, "cell": {"a": 5.174, "c": 14.113}, "sites": [["K", "4a", 0, 0.75, 0.125], ["Cu", "8d", 0, 0, 0.5], ["P", "4b", 0, 0.25, 0.375]], "relaxed_in": "r²SCAN", "starting_structure": "a calculated one from the Alexandria database"}, "values": {"band_gap_eV": 1.41, "gap_type": "direct", "valence_top_at": "Γ", "conduction_bottom_at": "Γ", "least_direct_gap_eV": 1.41, "band_gap_with_spin_orbit_eV": 1.4}, "ground_state": {"method": "r²SCAN", "program": "dft", "energy_above_hull_meV_per_atom": 86, "band_gap_eV": 0.81, "magnetic_order": "none"}, "notes_on_the_results": {"notes": ["The gap with spin–orbit coupling is HSE06's, less the 0.01 eV that the coupling takes from the gap in r²SCAN on this structure.", "The remaining notes are on the crystal's structure and ground state.", "Another structure of this formula, one from our own calculations in space group Cmcm, lies 82 meV per atom below the crystal."]}, "run_times": {"this_property": ["HSE06 single point with band energies (8 atoms, 72 k-points, bands at 3 k-points): 20 s on 16 vCPUs (Intel Xeon).", "r²SCAN+SOC single point with band energies (8 atoms, 72 k-points, with a search for the band edges over many further k-points): 8 s on 16 vCPUs (Intel Xeon).", "Together these used 7.5 vCPU-minutes.", "Of these, the runs added for a study of the band edges with spin–orbit coupling (methods run: r²SCAN+SOC) used 2.1 vCPU-minutes.", "A calculation may also rest on runs that weren't added for it."]}}